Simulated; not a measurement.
{"material": "amorphous Ga₁O₁.₂₉N₀.₁₄ on GaN", "family": "amorphous insulators on GaN and silicon carbide", "design": {"channel": "GaN", "host": "Ga", "guest": null, "share": 0.1, "nitrogen": 0.1}, "what": "one periodic stack of amorphous Ga₁O₁.₂₉N₀.₁₄ and GaN(0001), with two interfaces", "formula": "Ga175H18N129O78", "method": "Quenched from the melt with the learned potential PET-MAD, and partly relaxed in r²SCAN with the channel's inner planes held. The barriers use this stack's line-up, HSE06 edges for the channel, and dielectric-dependent PBE0 edges for the vibrating glass. The channel is two mirrored halves, whose backs are capped with hydrogen and face each other across a gap.", "check_against_measurements": {"summary": "Barriers for holes were compared with 18 photoemission values from three groups, mostly of simple oxides on GaN. A change of insulator within one group's values was 0.63 eV off, against 1.03 eV for predicting no change, but among the metal oxides alone it was hardly better than predicting no change. Barriers for electrons failed the same check (1.6 eV off, no better than no change), and oxynitrides, the interface's own dipole and the other properties are unchecked.", "properties": {"barrier for holes": {"bar": "missed, with an error in a change of 0.63 eV, where 0.5 was allowed and predicting no change gives 1.03", "least_change_taken_as_resolved": "0.65 eV"}}, "failed": {"barrier for electrons": "an error in a change of 1.63 eV, against a bar of 0.50 and 1.60 for predicting no change"}}, "known_limit": "Against 12 measured cases on GaN and SiC, ten of this method's conduction edges were within about 0.8 eV, as often high as low. MgO's was about 3 eV too low, and that of an oxide of Al and Ti 1.5 eV too high. So a change in the barrier for electrons between insulators was no better than predicting none.", "caveats": ["By our own rule, a cell is partly crystallised if its cations' strongest Bragg peak is over half a perfect crystal's. Glassy ones have 0.15 to 0.4 of it, and some lie between.", "The hybrid's gaps of these glasses can miss those of real films by about 2 eV either way. Silica's is 9.9 eV against a measured 8.9 (Afanas'ev and Stesmans, 2000), and MgO's barriers on GaN are 2.3 eV for holes and 0.1 for electrons, against a measured 1.2 and 2.8 (Supardan and colleagues, 2019)."], "against_photoemission": "This very pair wasn't compared. In the check's Ga₂O₃ on GaN, the insulator's conduction edge over the channel's valence edge is 0.38 eV below one group's measured value, and the barrier for holes is within 0.1 eV of one group's measured value. Nitrogen moves the valence edge, and this design may miss by another amount.", "quench_ps": 14.1, "partly_crystallised": false, "strongest_bragg_peak_of_the_cations": 0.252, "barriers_ev": {"electrons": -0.207, "holes": 1.34}, "r2scan_gap_at_one_k_point_ev": 1.496, "largest_force_left_ev_angstrom": 0.137, "structure_from_learned_potential": {"lattice_angstrom": [[9.567, 5.524, 0.0], [-9.567, 5.524, 0.0], [0.0, 0.0, 48.176]], "sites_fractional": [["Ga", 0.9992, 0.5027, 0.5793], ["Ga", 0.1694, 0.8385, 0.5826], ["Ga", 0.0, 0.009, 0.584], ["Ga", 0.1717, 0.3393, 0.5817], ["Ga", 0.3355, 0.6684, 0.5826], ["Ga", 0.3288, 0.1683, 0.5818], ["Ga", 0.5013, 0.5048, 0.5814], ["Ga", 0.6687, 0.8438, 0.5838], ["Ga", 0.4982, 0.0049, 0.5806], ["Ga", 0.6666, 0.3366, 0.5834], ["Ga", 0.8343, 0.6705, 0.582], ["Ga", 0.8382, 0.1731, 0.5841], ["N", 0.1696, 0.6716, 0.5691], ["N", 0.3319, 0.003, 0.5682], ["N", 0.1651, 0.17, 0.5681], ["N", 0.3375, 0.5055, 0.5679], ["N", 0.5004, 0.8381, 0.5691], ["N", 0.5, 0.3351, 0.5696], ["N", 0.6691, 0.6752, 0.5701], ["N", 0.8333, 0.0058, 0.5692], ["N", 0.6692, 0.1718, 0.5702], ["N", 0.8295, 0.5016, 0.5684], ["N", 0.0011, 0.8392, 0.5704], ["N", 0.0014, 0.3364, 0.5684], ["Ga", 0.168, 0.6679, 0.5285], ["Ga", 0.3327, 0.0002, 0.5281], ["Ga", 0.1659, 0.1667, 0.5284], ["Ga", 0.3335, 0.5005, 0.5281], ["Ga", 0.5003, 0.8335, 0.5287], ["Ga", 0.5, 0.3332, 0.5288], ["Ga", 0.6671, 0.6685, 0.5289], ["Ga", 0.8335, 0.0009, 0.529], ["Ga", 0.668, 0.1678, 0.529], ["Ga", 0.8321, 0.4998, 0.5282], ["Ga", 0.0004, 0.8349, 0.5292], ["Ga", 0.0001, 0.3326, 0.5284], ["N", 0.0, 0.5, 0.5152], ["N", 0.1667, 0.8333, 0.5152], ["N", 0.0, 0.0, 0.5152], ["N", 0.1667, 0.3333, 0.5152], ["N", 0.3333, 0.6667, 0.5152], ["N", 0.3333, 0.1667, 0.5152], ["N", 0.5, 0.5, 0.5152], ["N", 0.6667, 0.8333, 0.5152], ["N", 0.5, 0.0, 0.5152], ["N", 0.6667, 0.3333, 0.5152], ["N", 0.8333, 0.6667, 0.5152], ["N", 0.8333, 0.1667, 0.5152], ["Ga", 0.0, 0.5, 0.4746], ["Ga", 0.1667, 0.8333, 0.4746], ["Ga", 0.0, 0.0, 0.4746], ["Ga", 0.1667, 0.3333, 0.4746], ["Ga", 0.3333, 0.6667, 0.4746], ["Ga", 0.3333, 0.1667, 0.4746], ["Ga", 0.5, 0.5, 0.4746], ["Ga", 0.6667, 0.8333, 0.4746], ["Ga", 0.5, 0.0, 0.4746], ["Ga", 0.6667, 0.3333, 0.4746], ["Ga", 0.8333, 0.6667, 0.4746], ["Ga", 0.8333, 0.1667, 0.4746], ["N", 0.1667, 0.6667, 0.4613], ["N", 0.3333, 1.0, 0.4613], ["N", 0.1667, 0.1667, 0.4613], ["N", 0.3333, 0.5, 0.4613], ["N", 0.5, 0.8333, 0.4613], ["N", 0.5, 0.3333, 0.4613], ["N", 0.6667, 0.6667, 0.4613], ["N", 0.8333, 1.0, 0.4613], ["N", 0.6667, 0.1667, 0.4613], ["N", 0.8333, 0.5, 0.4613], ["N", 0.0, 0.8333, 0.4613], ["N", 1.0, 0.3333, 0.4613], ["Ga", 0.1667, 0.6667, 0.4207], ["Ga", 0.3333, 1.0, 0.4207], ["Ga", 0.1667, 0.1667, 0.4207], ["Ga", 0.3333, 0.5, 0.4207], ["Ga", 0.5, 0.8333, 0.4207], ["Ga", 0.5, 0.3333, 0.4207], ["Ga", 0.6667, 0.6667, 0.4207], ["Ga", 0.8333, 1.0, 0.4207], ["Ga", 0.6667, 0.1667, 0.4207], ["Ga", 0.8333, 0.5, 0.4207], ["Ga", 0.0, 0.8333, 0.4207], ["Ga", 1.0, 0.3333, 0.4207], ["N", 0.0, 0.5, 0.4074], ["N", 0.1667, 0.8333, 0.4074], ["N", 0.0, 0.0, 0.4074], ["N", 0.1667, 0.3333, 0.4074], ["N", 0.3333, 0.6667, 0.4074], ["N", 0.3333, 0.1667, 0.4074], ["N", 0.5, 0.5, 0.4074], ["N", 0.6667, 0.8333, 0.4074], ["N", 0.5, 0.0, 0.4074], ["N", 0.6667, 0.3333, 0.4074], ["N", 0.8333, 0.6667, 0.4074], ["N", 0.8333, 0.1667, 0.4074], ["Ga", 0.0, 0.5, 0.3668], ["Ga", 0.1667, 0.8333, 0.3668], ["Ga", 0.0, 0.0, 0.3668], ["Ga", 0.1667, 0.3333, 0.3668], ["Ga", 0.3333, 0.6667, 0.3668], ["Ga", 0.3333, 0.1667, 0.3668], ["Ga", 0.5, 0.5, 0.3668], ["Ga", 0.6667, 0.8333, 0.3668], ["Ga", 0.5, 0.0, 0.3668], ["Ga", 0.6667, 0.3333, 0.3668], ["Ga", 0.8333, 0.6667, 0.3668], ["Ga", 0.8333, 0.1667, 0.3668], ["N", 0.1667, 0.6667, 0.3535], ["N", 0.3333, 1.0, 0.3535], ["N", 0.1667, 0.1667, 0.3535], ["N", 0.3333, 0.5, 0.3535], ["N", 0.5, 0.8333, 0.3535], ["N", 0.5, 0.3333, 0.3535], ["N", 0.6667, 0.6667, 0.3535], ["N", 0.8333, 1.0, 0.3535], ["N", 0.6667, 0.1667, 0.3535], ["N", 0.8333, 0.5, 0.3535], ["N", 0.0, 0.8333, 0.3535], ["N", 1.0, 0.3333, 0.3535], ["H", 0.3333, 1.0, 0.3323], ["H", 0.1667, 0.1667, 0.3323], ["H", 0.3333, 0.5, 0.3323], ["H", 0.5, 0.8333, 0.3323], ["H", 0.6667, 0.6667, 0.3323], ["H", 0.6667, 0.1667, 0.3323], ["H", 0.8333, 0.5, 0.3323], ["H", 0.0, 0.8333, 0.3323], ["H", 1.0, 0.3333, 0.3323], ["Ga", 0.0022, 0.4997, 0.0018], ["Ga", 0.1672, 0.8308, 0.9977], ["Ga", 0.0043, 0.9986, 0.9995], ["Ga", 0.167, 0.3298, 0.9996], ["Ga", 0.3347, 0.6646, 0.0009], ["Ga", 0.3371, 0.1643, 0.9989], ["Ga", 0.4994, 0.4969, 0.0013], ["Ga", 0.6685, 0.8334, 0.0022], ["Ga", 0.5049, 0.001, 0.0012], ["Ga", 0.6778, 0.3365, 0.9985], ["Ga", 0.8331, 0.6664, 0.0002], ["Ga", 0.8352, 0.1655, 0.0], ["N", 0.1698, 0.6679, 0.0132], ["N", 0.3341, 0.9966, 0.0125], ["N", 0.1716, 0.1655, 0.0134], ["N", 0.3318, 0.4973, 0.0138], ["N", 0.5002, 0.8328, 0.0142], ["N", 0.5062, 0.3316, 0.0121], ["N", 0.6655, 0.6649, 0.0138], ["N", 0.8374, 0.0, 0.0132], ["N", 0.6712, 0.1684, 0.0137], ["N", 0.835, 0.5002, 0.0141], ["N", 0.0036, 0.8327, 0.0131], ["N", 0.0015, 0.3311, 0.0133], ["Ga", 0.1673, 0.6677, 0.0537], ["Ga", 0.3327, 0.9993, 0.0533], ["Ga", 0.1676, 0.1665, 0.0535], ["Ga", 0.3326, 0.4993, 0.054], ["Ga", 0.4997, 0.8333, 0.0544], ["Ga", 0.501, 0.3325, 0.0532], ["Ga", 0.6668, 0.6662, 0.0541], ["Ga", 0.8347, 0.0006, 0.0538], ["Ga", 0.6676, 0.1676, 0.0539], ["Ga", 0.8328, 0.4996, 0.054], ["Ga", 0.001, 0.8335, 0.0534], ["Ga", 0.0005, 0.3329, 0.0538], ["N", 0.0, 0.5, 0.0672], ["N", 0.1667, 0.8333, 0.0672], ["N", 0.0, 0.0, 0.0672], ["N", 0.1667, 0.3333, 0.0672], ["N", 0.3333, 0.6667, 0.0672], ["N", 0.3333, 0.1667, 0.0672], ["N", 0.5, 0.5, 0.0672], ["N", 0.6667, 0.8333, 0.0672], ["N", 0.5, 0.0, 0.0672], ["N", 0.6667, 0.3333, 0.0672], ["N", 0.8333, 0.6667, 0.0672], ["N", 0.8333, 0.1667, 0.0672], ["Ga", 0.0, 0.5, 0.1078], ["Ga", 0.1667, 0.8333, 0.1078], ["Ga", 0.0, 0.0, 0.1078], ["Ga", 0.1667, 0.3333, 0.1078], ["Ga", 0.3333, 0.6667, 0.1078], ["Ga", 0.3333, 0.1667, 0.1078], ["Ga", 0.5, 0.5, 0.1078], ["Ga", 0.6667, 0.8333, 0.1078], ["Ga", 0.5, 0.0, 0.1078], ["Ga", 0.6667, 0.3333, 0.1078], ["Ga", 0.8333, 0.6667, 0.1078], ["Ga", 0.8333, 0.1667, 0.1078], ["N", 0.1667, 0.6667, 0.1211], ["N", 0.3333, 1.0, 0.1211], ["N", 0.1667, 0.1667, 0.1211], ["N", 0.3333, 0.5, 0.1211], ["N", 0.5, 0.8333, 0.1211], ["N", 0.5, 0.3333, 0.1211], ["N", 0.6667, 0.6667, 0.1211], ["N", 0.8333, 1.0, 0.1211], ["N", 0.6667, 0.1667, 0.1211], ["N", 0.8333, 0.5, 0.1211], ["N", 0.0, 0.8333, 0.1211], ["N", 1.0, 0.3333, 0.1211], ["Ga", 0.1667, 0.6667, 0.1617], ["Ga", 0.3333, 1.0, 0.1617], ["Ga", 0.1667, 0.1667, 0.1617], ["Ga", 0.3333, 0.5, 0.1617], ["Ga", 0.5, 0.8333, 0.1617], ["Ga", 0.5, 0.3333, 0.1617], ["Ga", 0.6667, 0.6667, 0.1617], ["Ga", 0.8333, 1.0, 0.1617], ["Ga", 0.6667, 0.1667, 0.1617], ["Ga", 0.8333, 0.5, 0.1617], ["Ga", 0.0, 0.8333, 0.1617], ["Ga", 1.0, 0.3333, 0.1617], ["N", 0.0, 0.5, 0.175], ["N", 0.1667, 0.8333, 0.175], ["N", 0.0, 0.0, 0.175], ["N", 0.1667, 0.3333, 0.175], ["N", 0.3333, 0.6667, 0.175], ["N", 0.3333, 0.1667, 0.175], ["N", 0.5, 0.5, 0.175], ["N", 0.6667, 0.8333, 0.175], ["N", 0.5, 0.0, 0.175], ["N", 0.6667, 0.3333, 0.175], ["N", 0.8333, 0.6667, 0.175], ["N", 0.8333, 0.1667, 0.175], ["Ga", 0.0, 0.5, 0.2156], ["Ga", 0.1667, 0.8333, 0.2156], ["Ga", 0.0, 0.0, 0.2156], ["Ga", 0.1667, 0.3333, 0.2156], ["Ga", 0.3333, 0.6667, 0.2156], ["Ga", 0.3333, 0.1667, 0.2156], ["Ga", 0.5, 0.5, 0.2156], ["Ga", 0.6667, 0.8333, 0.2156], ["Ga", 0.5, 0.0, 0.2156], ["Ga", 0.6667, 0.3333, 0.2156], ["Ga", 0.8333, 0.6667, 0.2156], ["Ga", 0.8333, 0.1667, 0.2156], ["N", 0.1667, 0.6667, 0.2289], ["N", 0.3333, 1.0, 0.2289], ["N", 0.1667, 0.1667, 0.2289], ["N", 0.3333, 0.5, 0.2289], ["N", 0.5, 0.8333, 0.2289], ["N", 0.5, 0.3333, 0.2289], ["N", 0.6667, 0.6667, 0.2289], ["N", 0.8333, 1.0, 0.2289], ["N", 0.6667, 0.1667, 0.2289], ["N", 0.8333, 0.5, 0.2289], ["N", 0.0, 0.8333, 0.2289], ["N", 1.0, 0.3333, 0.2289], ["H", 0.3333, 1.0, 0.2501], ["H", 0.1667, 0.1667, 0.2501], ["H", 0.3333, 0.5, 0.2501], ["H", 0.5, 0.8333, 0.2501], ["H", 0.6667, 0.6667, 0.2501], ["H", 0.6667, 0.1667, 0.2501], ["H", 0.8333, 0.5, 0.2501], ["H", 0.0, 0.8333, 0.2501], ["H", 1.0, 0.3333, 0.2501], ["O", 0.3941, 0.9161, 0.8649], ["Ga", 0.7122, 0.0824, 0.7873], ["N", 0.8678, 0.5342, 0.7325], ["Ga", 0.1736, 0.0077, 0.9418], ["Ga", 0.3765, 0.2355, 0.6876], ["O", 0.384, 0.833, 0.6657], ["O", 0.382, 0.4105, 0.7715], ["Ga", 0.0074, 0.6569, 0.6347], ["O", 0.7975, 0.7504, 0.7634], ["O", 0.664, 0.915, 0.768], ["O", 0.2286, 0.3742, 0.8765], ["O", 0.9193, 0.801, 0.9075], ["Ga", 0.0477, 0.3259, 0.8828], ["N", 0.3741, 0.1919, 0.8647], ["O", 0.3848, 0.6895, 0.7589], ["Ga", 0.4981, 0.8508, 0.6351], ["Ga", 0.304, 0.3383, 0.7353], ["Ga", 0.9509, 0.1762, 0.7434], ["Ga", 0.6572, 0.9828, 0.9426], ["O", 0.128, 0.2528, 0.7576], ["O", 0.4634, 0.4, 0.7123], ["Ga", 0.5011, 0.9957, 0.6876], ["Ga", 0.6674, 0.5117, 0.6375], ["O", 0.9959, 0.707, 0.6697], ["O", 0.6714, 0.8906, 0.6216], ["O", 0.8348, 0.1613, 0.9608], ["Ga", 0.3219, 0.3204, 0.946], ["O", 0.5144, 0.5075, 0.62], ["Ga", 0.8551, 0.6176, 0.7654], ["Ga", 0.6039, 0.698, 0.8471], ["Ga", 0.9076, 0.0171, 0.8418], ["Ga", 0.2471, 0.8352, 0.8392], ["O", 0.4836, 0.3271, 0.8171], ["Ga", 0.8387, 0.0356, 0.6453], ["O", 0.9881, 0.037, 0.6213], ["O", 0.6219, 0.73, 0.7187], ["O", 0.8007, 0.992, 0.9201], ["Ga", 0.4001, 0.0635, 0.887], ["O", 0.166, 0.8264, 0.6219], ["O", 0.1505, 0.0193, 0.6636], ["O", 0.6663, 0.5487, 0.6731], ["Ga", 0.2359, 0.2141, 0.8859], ["Ga", 0.0302, 0.3655, 0.6355], ["Ga", 0.3536, 0.4835, 0.6395], ["Ga", 0.2842, 0.0007, 0.6425], ["Ga", 0.3796, 0.6542, 0.798], ["Ga", 0.3012, 0.1577, 0.8271], ["O", 0.5791, 0.6742, 0.9131], ["O", 0.0602, 0.0442, 0.8654], ["O", 0.5489, 0.1545, 0.9094], ["O", 0.219, 0.965, 0.8217], ["Ga", 0.6971, 0.3383, 0.8061], ["O", 0.2912, 0.1374, 0.6188], ["Ga", 0.2991, 0.7819, 0.9403], ["Ga", 0.1547, 0.1784, 0.6408], ["N", 0.3492, 0.1665, 0.9586], ["Ga", 0.4068, 0.7856, 0.8873], ["N", 0.1848, 0.3538, 0.6202], ["N", 0.1613, 0.8236, 0.9563], ["N", 0.1007, 0.49, 0.6666], ["O", 0.3112, 0.3158, 0.6628], ["O", 0.837, 0.6436, 0.6205], ["O", 0.0189, 0.0087, 0.9613], ["O", 0.1685, 0.1978, 0.8173], ["Ga", 0.0557, 0.6139, 0.8889], ["Ga", 0.1003, 0.0015, 0.7335], ["Ga", 0.513, 0.6653, 0.9485], ["O", 0.6093, 0.1546, 0.7995], ["O", 0.9246, 0.5372, 0.9163], ["O", 0.8396, 0.2236, 0.764], ["O", 0.8317, 0.9033, 0.6707], ["N", 0.4424, 0.119, 0.6703], ["Ga", 0.536, 0.4868, 0.7939], ["O", 0.2593, 0.7219, 0.813], ["Ga", 0.2047, 0.3262, 0.7913], ["O", 0.9961, 0.5089, 0.964], ["O", 0.2146, 0.4862, 0.8046], ["Ga", 0.0054, 0.6688, 0.708], ["Ga", 0.9703, 0.6621, 0.9463], ["O", 0.4781, 0.0054, 0.6196], ["Ga", 0.0582, 0.8938, 0.8825], ["O", 0.6973, 0.3205, 0.9589], ["O", 0.8265, 0.6622, 0.963], ["O", 0.5139, 0.9514, 0.7224], ["Ga", 0.8797, 0.3625, 0.9408], ["Ga", 0.9853, 0.1431, 0.9396], ["Ga", 0.8138, 0.8188, 0.7258], ["O", 0.9175, 0.1989, 0.8565], ["O", 0.6549, 0.3364, 0.6237], ["O", 0.0062, 0.6895, 0.791], ["O", 0.1909, 0.6834, 0.7106], ["O", 0.2358, 0.4469, 0.7173], ["O", 0.3504, 0.6723, 0.9617], ["Ga", 0.7676, 0.8253, 0.9035], ["Ga", 0.0802, 0.5625, 0.7979], ["O", 0.9047, 0.4102, 0.8101], ["Ga", 0.2241, 0.5849, 0.7376], ["O", 0.7533, 0.8487, 0.864], ["O", 0.7809, 0.0073, 0.8137], ["O", 0.076, 0.5038, 0.7613], ["O", 0.088, 0.7577, 0.8638], ["Ga", 0.8734, 0.3346, 0.8452], ["O", 0.9727, 0.2924, 0.9181], ["O", 0.0143, 0.2022, 0.6647], ["O", 0.647, 0.8317, 0.9641], ["O", 0.9417, 0.2902, 0.7161], ["O", 0.1605, 0.3078, 0.9615], ["O", 0.5715, 0.5259, 0.8638], ["O", 0.2453, 0.1625, 0.7178], ["O", 0.7006, 0.4847, 0.7868], ["O", 0.2315, 0.6816, 0.9057], ["O", 0.9943, 0.5031, 0.6175], ["O", 0.6566, 0.0598, 0.6625], ["Ga", 0.5964, 0.1683, 0.643], ["O", 0.0197, 0.4651, 0.8669], ["O", 0.9242, 0.0088, 0.7347], ["O", 0.7074, 0.3453, 0.8465], ["O", 0.4397, 0.6664, 0.8669], ["O", 0.8563, 0.2008, 0.6226], ["O", 0.5279, 0.0219, 0.9626], ["O", 0.2239, 0.9688, 0.9049], ["O", 0.1559, 0.9871, 0.7674], ["Ga", 0.2655, 0.6482, 0.6759], ["Ga", 0.7497, 0.8391, 0.7925], ["Ga", 0.9023, 0.3927, 0.7418], ["N", 0.5628, 0.6695, 0.8081], ["O", 0.4696, 0.4934, 0.9632], ["Ga", 0.4365, 0.5187, 0.8894], ["Ga", 0.5216, 0.1779, 0.9455], ["Ga", 0.9782, 0.8752, 0.6743], ["Ga", 0.0839, 0.3505, 0.6902], ["Ga", 0.5444, 0.8249, 0.7387], ["O", 0.3978, 0.3671, 0.911], ["O", 0.4173, 0.6035, 0.6714], ["O", 0.913, 0.8795, 0.8146], ["O", 0.4801, 0.8662, 0.921], ["Ga", 0.0639, 0.8829, 0.7964], ["N", 0.9851, 0.8317, 0.7136], ["Ga", 0.5397, 0.5704, 0.6931], ["O", 0.3725, 0.6733, 0.6202], ["O", 0.139, 0.1461, 0.9191], ["Ga", 0.5478, 0.3531, 0.8551]]}, "structure_after_r2scan": {"lattice_angstrom": [[9.567, 5.524, 0.0], [-9.567, 5.524, 0.0], [0.0, 0.0, 48.176]], "sites_fractional": [["Ga", 0.9998, 0.5009, 0.5794], ["Ga", 0.1694, 0.8362, 0.5826], ["Ga", 0.9997, 0.0068, 0.5838], ["Ga", 0.1719, 0.3372, 0.5816], ["Ga", 0.336, 0.6664, 0.5824], ["Ga", 0.3286, 0.1657, 0.5819], ["Ga", 0.5016, 0.5025, 0.5815], ["Ga", 0.6689, 0.8421, 0.5837], ["Ga", 0.4981, 0.003, 0.5806], ["Ga", 0.6667, 0.3342, 0.5835], ["Ga", 0.8343, 0.6679, 0.5821], ["Ga", 0.8383, 0.1713, 0.5838], ["N", 0.1699, 0.6698, 0.569], ["N", 0.3317, 0.0009, 0.5683], ["N", 0.1653, 0.1679, 0.5682], ["N", 0.338, 0.5036, 0.568], ["N", 0.5008, 0.8368, 0.569], ["N", 0.5001, 0.3329, 0.5697], ["N", 0.6695, 0.6733, 0.5702], ["N", 0.8335, 0.0042, 0.5692], ["N", 0.6691, 0.1699, 0.5702], ["N", 0.83, 0.4994, 0.5685], ["N", 0.0011, 0.8369, 0.5705], ["N", 0.0021, 0.335, 0.5684], ["Ga", 0.1681, 0.6678, 0.5285], ["Ga", 0.3327, 0.0001, 0.5282], ["Ga", 0.166, 0.1666, 0.5285], ["Ga", 0.3336, 0.5004, 0.5282], ["Ga", 0.5003, 0.8335, 0.5287], ["Ga", 0.5, 0.333, 0.5289], ["Ga", 0.6672, 0.6684, 0.5291], ["Ga", 0.8335, 0.0008, 0.529], ["Ga", 0.668, 0.1678, 0.529], ["Ga", 0.8321, 0.4996, 0.5282], ["Ga", 0.0004, 0.8348, 0.5293], ["Ga", 0.0001, 0.3326, 0.5284], ["N", 0.0, 0.5, 0.5152], ["N", 0.1667, 0.8333, 0.5152], ["N", 0.0, 0.0, 0.5152], ["N", 0.1667, 0.3333, 0.5152], ["N", 0.3333, 0.6667, 0.5152], ["N", 0.3333, 0.1667, 0.5152], ["N", 0.5, 0.5, 0.5152], ["N", 0.6667, 0.8333, 0.5152], ["N", 0.5, 0.0, 0.5152], ["N", 0.6667, 0.3333, 0.5152], ["N", 0.8333, 0.6667, 0.5152], ["N", 0.8333, 0.1667, 0.5152], ["Ga", 0.0, 0.5, 0.4746], ["Ga", 0.1667, 0.8333, 0.4746], ["Ga", 0.0, 0.0, 0.4746], ["Ga", 0.1667, 0.3333, 0.4746], ["Ga", 0.3333, 0.6667, 0.4746], ["Ga", 0.3333, 0.1667, 0.4746], ["Ga", 0.5, 0.5, 0.4746], ["Ga", 0.6667, 0.8333, 0.4746], ["Ga", 0.5, 0.0, 0.4746], ["Ga", 0.6667, 0.3333, 0.4746], ["Ga", 0.8333, 0.6667, 0.4746], ["Ga", 0.8333, 0.1667, 0.4746], ["N", 0.1667, 0.6667, 0.4613], ["N", 0.3333, 1.0, 0.4613], ["N", 0.1667, 0.1667, 0.4613], ["N", 0.3333, 0.5, 0.4613], ["N", 0.5, 0.8333, 0.4613], ["N", 0.5, 0.3333, 0.4613], ["N", 0.6667, 0.6667, 0.4613], ["N", 0.8333, 1.0, 0.4613], ["N", 0.6667, 0.1667, 0.4613], ["N", 0.8333, 0.5, 0.4613], ["N", 0.0, 0.8333, 0.4613], ["N", 1.0, 0.3333, 0.4613], ["Ga", 0.1667, 0.6667, 0.4207], ["Ga", 0.3333, 1.0, 0.4207], ["Ga", 0.1667, 0.1667, 0.4207], ["Ga", 0.3333, 0.5, 0.4207], ["Ga", 0.5, 0.8333, 0.4207], ["Ga", 0.5, 0.3333, 0.4207], ["Ga", 0.6667, 0.6667, 0.4207], ["Ga", 0.8333, 1.0, 0.4207], ["Ga", 0.6667, 0.1667, 0.4207], ["Ga", 0.8333, 0.5, 0.4207], ["Ga", 0.0, 0.8333, 0.4207], ["Ga", 1.0, 0.3333, 0.4207], ["N", 0.0, 0.5, 0.4074], ["N", 0.1667, 0.8333, 0.4074], ["N", 0.0, 0.0, 0.4074], ["N", 0.1667, 0.3333, 0.4074], ["N", 0.3333, 0.6667, 0.4074], ["N", 0.3333, 0.1667, 0.4074], ["N", 0.5, 0.5, 0.4074], ["N", 0.6667, 0.8333, 0.4074], ["N", 0.5, 0.0, 0.4074], ["N", 0.6667, 0.3333, 0.4074], ["N", 0.8333, 0.6667, 0.4074], ["N", 0.8333, 0.1667, 0.4074], ["Ga", 0.0, 0.5, 0.3668], ["Ga", 0.1667, 0.8333, 0.3668], ["Ga", 0.0, 0.0, 0.3668], ["Ga", 0.1667, 0.3333, 0.3668], ["Ga", 0.3333, 0.6667, 0.3668], ["Ga", 0.3333, 0.1667, 0.3668], ["Ga", 0.5, 0.5, 0.3668], ["Ga", 0.6667, 0.8333, 0.3668], ["Ga", 0.5, 0.0, 0.3668], ["Ga", 0.6667, 0.3333, 0.3668], ["Ga", 0.8333, 0.6667, 0.3668], ["Ga", 0.8333, 0.1667, 0.3668], ["N", 0.1667, 0.6667, 0.3535], ["N", 0.3333, 1.0, 0.3535], ["N", 0.1667, 0.1667, 0.3535], ["N", 0.3333, 0.5, 0.3535], ["N", 0.5, 0.8333, 0.3535], ["N", 0.5, 0.3333, 0.3535], ["N", 0.6667, 0.6667, 0.3535], ["N", 0.8333, 1.0, 0.3535], ["N", 0.6667, 0.1667, 0.3535], ["N", 0.8333, 0.5, 0.3535], ["N", 0.0, 0.8333, 0.3535], ["N", 1.0, 0.3333, 0.3535], ["H", 0.3333, 1.0, 0.3323], ["H", 0.1667, 0.1667, 0.3323], ["H", 0.3333, 0.5, 0.3323], ["H", 0.5, 0.8333, 0.3323], ["H", 0.6667, 0.6667, 0.3323], ["H", 0.6667, 0.1667, 0.3323], ["H", 0.8333, 0.5, 0.3323], ["H", 0.0, 0.8333, 0.3323], ["H", 1.0, 0.3333, 0.3323], ["Ga", 0.0003, 0.4988, 0.0018], ["Ga", 0.1651, 0.8298, 0.9977], ["Ga", 0.0018, 0.9978, 0.9997], ["Ga", 0.1646, 0.3292, 0.9997], ["Ga", 0.3326, 0.6638, 0.0008], ["Ga", 0.3346, 0.1634, 0.999], ["Ga", 0.4974, 0.496, 0.0013], ["Ga", 0.666, 0.8322, 0.0021], ["Ga", 0.5029, 0.0003, 0.0013], ["Ga", 0.6758, 0.3356, 0.9985], ["Ga", 0.8314, 0.6656, 0.0002], ["Ga", 0.8326, 0.1644, 0.0002], ["N", 0.1681, 0.6671, 0.0131], ["N", 0.3322, 0.9959, 0.0125], ["N", 0.1695, 0.1651, 0.0134], ["N", 0.3299, 0.4968, 0.0138], ["N", 0.4983, 0.8321, 0.0142], ["N", 0.5044, 0.331, 0.0121], ["N", 0.6638, 0.6641, 0.0137], ["N", 0.8348, 0.9988, 0.0132], ["N", 0.6691, 0.1678, 0.0137], ["N", 0.8333, 0.4992, 0.0141], ["N", 0.0019, 0.8322, 0.0131], ["N", 0.9993, 0.3303, 0.0133], ["Ga", 0.1673, 0.6678, 0.0538], ["Ga", 0.3325, 0.9992, 0.0534], ["Ga", 0.1674, 0.1665, 0.0536], ["Ga", 0.3324, 0.4994, 0.0541], ["Ga", 0.4995, 0.8333, 0.0544], ["Ga", 0.501, 0.3325, 0.0533], ["Ga", 0.6667, 0.6662, 0.0541], ["Ga", 0.8345, 0.0005, 0.0539], ["Ga", 0.6675, 0.1676, 0.054], ["Ga", 0.8326, 0.4996, 0.0541], ["Ga", 0.0009, 0.8335, 0.0535], ["Ga", 0.0003, 0.3328, 0.0539], ["N", 0.0, 0.5, 0.0672], ["N", 0.1667, 0.8333, 0.0672], ["N", 0.0, 0.0, 0.0672], ["N", 0.1667, 0.3333, 0.0672], ["N", 0.3333, 0.6667, 0.0672], ["N", 0.3333, 0.1667, 0.0672], ["N", 0.5, 0.5, 0.0672], ["N", 0.6667, 0.8333, 0.0672], ["N", 0.5, 0.0, 0.0672], ["N", 0.6667, 0.3333, 0.0672], ["N", 0.8333, 0.6667, 0.0672], ["N", 0.8333, 0.1667, 0.0672], ["Ga", 0.0, 0.5, 0.1078], ["Ga", 0.1667, 0.8333, 0.1078], ["Ga", 0.0, 0.0, 0.1078], ["Ga", 0.1667, 0.3333, 0.1078], ["Ga", 0.3333, 0.6667, 0.1078], ["Ga", 0.3333, 0.1667, 0.1078], ["Ga", 0.5, 0.5, 0.1078], ["Ga", 0.6667, 0.8333, 0.1078], ["Ga", 0.5, 0.0, 0.1078], ["Ga", 0.6667, 0.3333, 0.1078], ["Ga", 0.8333, 0.6667, 0.1078], ["Ga", 0.8333, 0.1667, 0.1078], ["N", 0.1667, 0.6667, 0.1211], ["N", 0.3333, 1.0, 0.1211], ["N", 0.1667, 0.1667, 0.1211], ["N", 0.3333, 0.5, 0.1211], ["N", 0.5, 0.8333, 0.1211], ["N", 0.5, 0.3333, 0.1211], ["N", 0.6667, 0.6667, 0.1211], ["N", 0.8333, 1.0, 0.1211], ["N", 0.6667, 0.1667, 0.1211], ["N", 0.8333, 0.5, 0.1211], ["N", 0.0, 0.8333, 0.1211], ["N", 1.0, 0.3333, 0.1211], ["Ga", 0.1667, 0.6667, 0.1617], ["Ga", 0.3333, 1.0, 0.1617], ["Ga", 0.1667, 0.1667, 0.1617], ["Ga", 0.3333, 0.5, 0.1617], ["Ga", 0.5, 0.8333, 0.1617], ["Ga", 0.5, 0.3333, 0.1617], ["Ga", 0.6667, 0.6667, 0.1617], ["Ga", 0.8333, 1.0, 0.1617], ["Ga", 0.6667, 0.1667, 0.1617], ["Ga", 0.8333, 0.5, 0.1617], ["Ga", 0.0, 0.8333, 0.1617], ["Ga", 1.0, 0.3333, 0.1617], ["N", 0.0, 0.5, 0.175], ["N", 0.1667, 0.8333, 0.175], ["N", 0.0, 0.0, 0.175], ["N", 0.1667, 0.3333, 0.175], ["N", 0.3333, 0.6667, 0.175], ["N", 0.3333, 0.1667, 0.175], ["N", 0.5, 0.5, 0.175], ["N", 0.6667, 0.8333, 0.175], ["N", 0.5, 0.0, 0.175], ["N", 0.6667, 0.3333, 0.175], ["N", 0.8333, 0.6667, 0.175], ["N", 0.8333, 0.1667, 0.175], ["Ga", 0.0, 0.5, 0.2156], ["Ga", 0.1667, 0.8333, 0.2156], ["Ga", 0.0, 0.0, 0.2156], ["Ga", 0.1667, 0.3333, 0.2156], ["Ga", 0.3333, 0.6667, 0.2156], ["Ga", 0.3333, 0.1667, 0.2156], ["Ga", 0.5, 0.5, 0.2156], ["Ga", 0.6667, 0.8333, 0.2156], ["Ga", 0.5, 0.0, 0.2156], ["Ga", 0.6667, 0.3333, 0.2156], ["Ga", 0.8333, 0.6667, 0.2156], ["Ga", 0.8333, 0.1667, 0.2156], ["N", 0.1667, 0.6667, 0.2289], ["N", 0.3333, 1.0, 0.2289], ["N", 0.1667, 0.1667, 0.2289], ["N", 0.3333, 0.5, 0.2289], ["N", 0.5, 0.8333, 0.2289], ["N", 0.5, 0.3333, 0.2289], ["N", 0.6667, 0.6667, 0.2289], ["N", 0.8333, 1.0, 0.2289], ["N", 0.6667, 0.1667, 0.2289], ["N", 0.8333, 0.5, 0.2289], ["N", 0.0, 0.8333, 0.2289], ["N", 1.0, 0.3333, 0.2289], ["H", 0.3333, 1.0, 0.2501], ["H", 0.1667, 0.1667, 0.2501], ["H", 0.3333, 0.5, 0.2501], ["H", 0.5, 0.8333, 0.2501], ["H", 0.6667, 0.6667, 0.2501], ["H", 0.6667, 0.1667, 0.2501], ["H", 0.8333, 0.5, 0.2501], ["H", 0.0, 0.8333, 0.2501], ["H", 1.0, 0.3333, 0.2501], ["O", 0.3869, 0.9114, 0.8649], ["Ga", 0.703, 0.0731, 0.7875], ["N", 0.862, 0.5272, 0.7329], ["Ga", 0.1676, 0.0047, 0.942], ["Ga", 0.3695, 0.2262, 0.688], ["O", 0.3815, 0.8269, 0.6659], ["O", 0.374, 0.4015, 0.7717], ["Ga", 0.0068, 0.653, 0.6352], ["O", 0.7885, 0.7418, 0.7637], ["O", 0.6545, 0.9053, 0.7683], ["O", 0.2206, 0.3684, 0.8765], ["O", 0.9098, 0.793, 0.9073], ["Ga", 0.0392, 0.3188, 0.8827], ["N", 0.3639, 0.1841, 0.8648], ["O", 0.3772, 0.6812, 0.7594], ["Ga", 0.4959, 0.8462, 0.6351], ["Ga", 0.2964, 0.33, 0.7354], ["Ga", 0.9421, 0.1683, 0.7435], ["Ga", 0.6512, 0.979, 0.9425], ["O", 0.1192, 0.2445, 0.7576], ["O", 0.4562, 0.3917, 0.7126], ["Ga", 0.4981, 0.9903, 0.6876], ["Ga", 0.6655, 0.5061, 0.6377], ["O", 0.9915, 0.701, 0.6702], ["O", 0.6697, 0.8893, 0.6214], ["O", 0.8288, 0.1572, 0.961], ["Ga", 0.316, 0.3166, 0.9462], ["O", 0.5132, 0.5029, 0.6201], ["Ga", 0.847, 0.6098, 0.7657], ["Ga", 0.5937, 0.6887, 0.8472], ["Ga", 0.8972, 0.008, 0.8421], ["Ga", 0.2392, 0.8284, 0.8395], ["O", 0.4743, 0.3181, 0.8175], ["Ga", 0.8364, 0.0317, 0.6454], ["O", 0.9857, 0.0348, 0.621], ["O", 0.6139, 0.7215, 0.7187], ["O", 0.794, 0.987, 0.9199], ["Ga", 0.3915, 0.0577, 0.8872], ["O", 0.1643, 0.8222, 0.6219], ["O", 0.1458, 0.0128, 0.6634], ["O", 0.6619, 0.5425, 0.6734], ["Ga", 0.2274, 0.2081, 0.8859], ["Ga", 0.0291, 0.3613, 0.6356], ["Ga", 0.3519, 0.4778, 0.6397], ["Ga", 0.2814, 0.9959, 0.6427], ["Ga", 0.3704, 0.6451, 0.7984], ["Ga", 0.2909, 0.1496, 0.8272], ["O", 0.5712, 0.6683, 0.913], ["O", 0.0511, 0.037, 0.8656], ["O", 0.5403, 0.1515, 0.9094], ["O", 0.2106, 0.9572, 0.8218], ["Ga", 0.6888, 0.3306, 0.8064], ["O", 0.2884, 0.132, 0.6188], ["Ga", 0.2927, 0.7779, 0.9401], ["Ga", 0.1524, 0.1734, 0.6409], ["N", 0.3438, 0.1635, 0.9586], ["Ga", 0.3999, 0.781, 0.8873], ["N", 0.1836, 0.3491, 0.6203], ["N", 0.1564, 0.8211, 0.9562], ["N", 0.0974, 0.4848, 0.6667], ["O", 0.309, 0.3098, 0.6629], ["O", 0.8355, 0.6371, 0.6205], ["O", 0.013, 0.0058, 0.9615], ["O", 0.1573, 0.1872, 0.8171], ["Ga", 0.0484, 0.6082, 0.8888], ["Ga", 0.0913, 0.9942, 0.7339], ["Ga", 0.5065, 0.6617, 0.9485], ["O", 0.6016, 0.147, 0.7997], ["O", 0.9179, 0.5335, 0.9164], ["O", 0.8306, 0.2148, 0.7643], ["O", 0.828, 0.898, 0.6705], ["N", 0.4392, 0.1135, 0.6704], ["Ga", 0.5275, 0.4781, 0.7944], ["O", 0.2517, 0.7144, 0.8135], ["Ga", 0.196, 0.317, 0.7913], ["O", 0.9917, 0.506, 0.964], ["O", 0.2058, 0.4767, 0.8046], ["Ga", 0.0002, 0.6631, 0.7085], ["Ga", 0.9665, 0.6591, 0.9462], ["O", 0.4762, 0.0012, 0.6195], ["Ga", 0.0503, 0.8874, 0.8827], ["O", 0.6928, 0.3185, 0.9588], ["O", 0.824, 0.6604, 0.9631], ["O", 0.5088, 0.9432, 0.7222], ["Ga", 0.8748, 0.3598, 0.9409], ["Ga", 0.9784, 0.1391, 0.9396], ["Ga", 0.8059, 0.8108, 0.7261], ["O", 0.909, 0.191, 0.8566], ["O", 0.6537, 0.3314, 0.6238], ["O", 0.998, 0.681, 0.7914], ["O", 0.185, 0.6763, 0.7108], ["O", 0.2307, 0.4411, 0.7176], ["O", 0.3444, 0.669, 0.9615], ["Ga", 0.7594, 0.8195, 0.9036], ["Ga", 0.0727, 0.5547, 0.7984], ["O", 0.8965, 0.4027, 0.8104], ["Ga", 0.2165, 0.5775, 0.738], ["O", 0.7426, 0.8399, 0.8642], ["O", 0.7706, 0.9976, 0.814], ["O", 0.0687, 0.4962, 0.7618], ["O", 0.0799, 0.7517, 0.8638], ["Ga", 0.8647, 0.327, 0.8455], ["O", 0.9654, 0.2879, 0.9181], ["O", 0.012, 0.1972, 0.6647], ["O", 0.641, 0.8282, 0.9639], ["O", 0.9367, 0.2851, 0.7164], ["O", 0.1547, 0.3046, 0.9615], ["O", 0.5614, 0.517, 0.8638], ["O", 0.2361, 0.1541, 0.7179], ["O", 0.6921, 0.4764, 0.7869], ["O", 0.2245, 0.6773, 0.9055], ["O", 0.9962, 0.5011, 0.6176], ["O", 0.6544, 0.055, 0.6627], ["Ga", 0.5932, 0.163, 0.6432], ["O", 0.0115, 0.4585, 0.867], ["O", 0.9154, 0.0009, 0.7348], ["O", 0.6982, 0.3365, 0.8468], ["O", 0.4304, 0.6601, 0.867], ["O", 0.8557, 0.1971, 0.6224], ["O", 0.5234, 0.0198, 0.9626], ["O", 0.2157, 0.9638, 0.9052], ["O", 0.1432, 0.9797, 0.7681], ["Ga", 0.2618, 0.6425, 0.6763], ["Ga", 0.7394, 0.829, 0.7929], ["Ga", 0.8952, 0.3848, 0.7424], ["N", 0.5533, 0.6604, 0.8083], ["O", 0.4643, 0.4903, 0.9632], ["Ga", 0.4285, 0.5127, 0.8894], ["Ga", 0.5165, 0.1758, 0.9456], ["Ga", 0.9742, 0.8696, 0.6746], ["Ga", 0.0794, 0.3449, 0.6904], ["Ga", 0.5359, 0.8154, 0.7389], ["O", 0.3893, 0.3614, 0.9111], ["O", 0.4127, 0.597, 0.6717], ["O", 0.9022, 0.8697, 0.8152], ["O", 0.474, 0.8626, 0.9208], ["Ga", 0.0532, 0.8736, 0.7971], ["N", 0.9776, 0.8245, 0.7139], ["Ga", 0.5334, 0.5617, 0.6933], ["O", 0.3717, 0.6688, 0.62], ["O", 0.1319, 0.1421, 0.9192], ["Ga", 0.5386, 0.3443, 0.8554]]}, "definitions": "The barrier for holes is the channel's valence edge less the insulator's, and that for electrons is the insulator's conduction edge less the channel's. By our own rule, the glass's valence edge passes over one filled level for every 20 anions, which in oxides usually puts it 0.2 to 0.7 eV under the highest, and with nitrogen can put it further. Its conduction edge passes over up to as many empty levels that are spread over fewer than ten atoms.", "run_times": ["r²SCAN and HSE06 on the channel's crystal (4 atoms): 11 s on 16 vCPUs (Intel Xeon).", "melt, quench and vibrations of the glass with PET-MAD, 6 runs (124 atoms): 2,705 to 3,780 s each on 4 vCPUs (AMD EPYC).", "r²SCAN relaxation of the glass in the DFT code, 6 runs (124 atoms): 162 to 2,187 s each on 16 vCPUs (AMD EPYC, Intel Xeon).", "levels of the glass in the DFT code, once with HSE06 and twice with dielectric-dependent PBE0, 6 runs (124 atoms): 413 to 1,172 s each on 16 vCPUs (AMD EPYC, Intel Xeon).", "melt and quench of the insulator on the channel with PET-MAD, 10 runs (310 atoms): 1,647 to 2,673 s each on 16 vCPUs (AMD EPYC).", "r²SCAN relaxation of the stack in the DFT code, 10 runs (400 atoms): 350 to 1,245 s each on 16 vCPUs (AMD EPYC, Intel Xeon)."]}